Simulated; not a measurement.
{"formula": "TlBrF", "space_group": "Pm", "property": "spin–orbit splittings at the band edges", "method": {"name": "r²SCAN with spin–orbit coupling", "program": "dft", "known_error": "In our tests on 11 semiconductors with no atom heavier than tellurium, r²SCAN's split-off energies were typically 5% under the measured ones (in Carrier and Wei, arXiv:cond-mat/0403409), while its gaps are usually too narrow, and its spin splittings have had only one test against measurement (Sakano et al., arXiv:1205.3005)."}, "notes": ["The bands, and so the gap, were made self-consistent with spin–orbit coupling, with no atom moved.", "Coordinates of k are in the reciprocal axes of the conventional cell.", "The remaining notes are on the crystal's structure and ground state.", "The gap of a halide in r²SCAN+rVV10 is typically 25 to 35% too narrow, by our tests."], "values": {"r²SCAN_gap_without_the_coupling_eV": 1.93, "r²SCAN_gap_with_the_coupling_eV": 1.88, "valence_top_at": "zone-boundary point k = (0.5, 0, 0)", "conduction_bottom_at": "near k = (0.04, 0, 0)", "valence_spin_splitting_meV": 0, "valence_spin_splitting_coefficient_α_eV_Å": 0.1, "conduction_spin_splitting_meV": 9, "conduction_spin_splitting_coefficient_α_eV_Å": 0.22}, "structure": {"cell": {"a": 5.614, "b": 3.854, "c": 6.846, "beta": 95.37}, "sites": [["Tl", "1a", 0, 0, 0], ["Tl", "1b", 0.2975, 0.5, 0.5166], ["Br", "1a", 0.5728, 0, 0.3546], ["Br", "1b", 0.4823, 0.5, 0.88], ["F", "1a", 0.1067, 0, 0.595], ["F", "1b", 0.0533, 0.5, 0.259]], "relaxed_in": "r²SCAN+rVV10", "starting_structure": "a calculated one from the Alexandria database"}, "ground_state": {"method": "r²SCAN+rVV10", "program": "dft", "energy_above_hull_meV_per_atom": 24, "magnetic_order": "none"}, "notes_on_the_results": {"notes": ["Without the coupling, neither edge is a threefold level that lies clear of the other bands, so no split-off energy is given.", "Spins at the valence edge: the band's two branches lie within 1 meV of each other. Near the zone-boundary point k = (0.5, 0, 0) they part by 2αk, with a linear coefficient α of 0.10 eV Å along [1 0 −2], under 0.05 along [0 1 0], and next to nothing at right angles to both. The spins mix Rashba's pattern with Dresselhaus's. Their component along any one axis makes up at most 89% of their squared length, with each direction of k weighted by its splitting squared. Rashba's pattern makes up 81% of the spins' squared length, with the same weights.", "Spins at the conduction edge: the band's two branches lie 9.1 meV apart. The edge lies 0.047 Å⁻¹ from Γ, where time reversal makes them meet, and 1.1 meV lower than the band there. Near Γ they part by 2αk, with a linear coefficient α of 0.22 eV Å along [0 1 0], 0.14 roughly along [1 0 1], and next to nothing at right angles to both. The edge's offset is partly in a direction with less splitting, and parts the levels only as 0.021 Å⁻¹ would at the largest α. The spins circle round the point at right angles to k, in Rashba's pattern. Their component along any one axis makes up at most 71% of their squared length, with each direction of k weighted by its splitting squared. Rashba's pattern makes up 95% of the spins' squared length, with the same weights."]}, "run_times": {"this_property": ["r²SCAN single point, 2 runs (6 atoms): 5 s (60 k-points) and 16 s (252 k-points) on 4 vCPUs (Intel Xeon).", "r²SCAN single point with band energies, 2 runs (6 atoms, 60 k-points): 7 s (bands at 134 k-points) and 7 s (bands at 10 k-points) on 4 vCPUs.", "r²SCAN+SOC single point with band energies (6 atoms, 60 k-points, with a search for the band edges over many further k-points): 23 s on 16 vCPUs (Intel Xeon).", "Together these used 8.5 vCPU-minutes."]}}